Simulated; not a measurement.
{"formula": "La2GaN3", "space_group": "C2/c", "property": "point defect", "of": {"defect": "interstitial La"}, "method": {"name": "r²SCAN supercell at one k-point, searched from several starting structures in PBEsol, relaxed in VASP, given its energies by single points in our DFT code, corrected for its size, and set against HSE06's band edges", "program": "VASP 6.6.1 for the supercells' structures, with our DFT code for their energies, our DFT code for the band edges and the permittivity, and pydefect 0.10.1 for the correction", "known_error": "This sort of defect wasn't checked systematically, but donors' levels deeper than 0.1 eV were 0.4 eV from measured ones on average, and anion vacancies' 0.6 eV; formation energies were 0.5 eV off for Schottky and Frenkel pairs, nearly all in halides, and a like calculation of neutral oxygen vacancies was 0.8 eV off. All those tests but the oxygen vacancies' had VASP's energies for the supercells, and not our DFT code's. The cells weren't relaxed again in our DFT code, which would usually change the energies only slightly."}, "notes": ["Charges from +3 to +1 were calculated, in a supercell of 72 atoms whose images lie 10.2 Å apart. There, at one mean-value k-point, away from Γ, VASP relaxed eight defect structures with PBEsol, and then, with r²SCAN, the best at each charge that the defect held. A relaxation stops, often at its first step in the second functional, once it is predicted to gain under 4 meV more in the first or 8 meV in the second, and that gain is counted. One that runs out of steps may have up to 50 meV left. The size correction (after Kumagai and Oba) uses a static permittivity of 35 to 42 by axis.", "Only its likeliest places were calculated, so a lower one may have been missed. Only the nearest neighbours are listed, so longer bonds may be left out. HSE06 often makes so wide a gap too narrow, by a few tenths of an eV or, in the widest, by over 2 eV, so levels may lie further from one edge or both than is given, and one just inside the true gap may be missed. The edges' error also passes into the formation energies of charged states, and of those with a shallow or localised carrier.", "The remaining notes are on the crystal's structure and ground state.", "The gap in r²SCAN is typically 20 to 30% too narrow, by our tests."], "caution": "Some of these results are doubtful; see the notes after them.", "structure": {"cell": {"a": 5.714, "b": 10.932, "c": 11.993, "beta": 93.48}, "sites": [["La", "8f", 0.2391, 0.1053, 0.4252], ["La", "8f", 0.2395, 0.2068, 0.8491], ["Ga", "8f", 0.2308, 0.4985, 0.3372], ["N", "4e", 0, 0.5982, 0.25], ["N", "4e", 0, 0.9926, 0.25], ["N", "8f", 0.1741, 0.3229, 0.3703], ["N", "8f", 0.2176, 0.1005, 0.0286]], "relaxed_in": "r²SCAN", "starting_structure": "a calculated one from the Materials Project"}, "values": {"host_band_gap_eV": 2.63, "stable_charges": [3, 2], "further_charges_may_be_stable": true, "transition_levels": [{"charges": "+3/+2", "above_valence_band_eV": null, "below_conduction_band_eV": null}], "formation_energy_with_fermi_level_at_valence_band_top_eV": {"+3": 0.85, "+2": null}, "formation_energy_with_fermi_level_in_mid_gap_eV": 4.79, "growth_for_these_energies": {"chemical_potentials_from_elements_at_0_K_eV": {"La": -2.08}, "in_equilibrium_with": ["solid LaN from our own calculations", "solid LaGaN (structure by analogy)"]}, "unpaired_electrons": {"+3": 0, "+2": 1}}, "ground_state": {"method": "r²SCAN", "program": "our DFT code", "energy_above_hull_meV_per_atom": 0, "magnetic_order": "none"}, "notes_on_the_results": {"notes": ["Aligned by the mean electrostatic potential, HSE06's valence-band top lies 0.45 eV below r²SCAN's, and its conduction-band bottom 0.09 eV above r²SCAN's, whose gap is 2.08 eV with the supercell's settings. Unless it is said below, a deep level stays put while those edges move, so its depth changes by that edge's shift.", "The formation energies and levels are from single points in our DFT code with r²SCAN, at the same k-point, on the structures that VASP relaxed: the perfect cell's and the defect's at charges of +3, +2 and +1, and also as the trapped electron distorts it. The elements' energies are our DFT code's too, as the chemical potentials are. The structures, the spins, the orbitals that decide which states count, the band masses and the relaxation that follows a capture are VASP's. So are r²SCAN's own gap and band edges above.", "It isn't known whether the defect can turn negative.", "At a charge of +3, it has 3 N at 2.29 to 2.45 Å, and 2 La atoms have moved 0.7 Å away from it. At a charge of +2 the defect has the localised electron. 28% of its orbital is on one La, with 24% in all on two more La nearby. The first La's 7 bonds to N, of 2.24 to 3.20 Å, change by between −0.02 and +0.15 Å.", "By these energies the crystal can't form from N₂ at 1000 K and 1 bar (−1.03 eV for N), so the growth that needs the least of that gas is taken, whether or not it is the best. From its element at 0 K, whatever else that would form, it costs 2.08 eV less.", "The following capture's numbers are only for information, and aren't settled, since the energy of one of its two charges isn't. At a charge of +2 the defect can capture a hole from the valence-band top, which frees 2.34 eV. The atoms then move, by 2.1 amu^½ Å in mass-weighted distance, and give 0.38 eV to phonons, so the emission peaks at 1.96 eV. Of that relaxation, 0.19 eV is the correction for the cell's size, mostly for the ions' polarisation beyond it. The motion and its forces are only those within the cell. By the forces that set off that motion, the phonons' mean energy is 47 meV, and so the Huang–Rhys factor is 8.0. That makes the band 0.31 eV wide at half its height in the cold, and 0.37 eV at 300 K. The two states' parabolas cross 2.5 eV up, which is the classical barrier to capture without light. Any error in HSE06's gap passes into these energies.", "Where La has a partly filled d or f shell, its levels are less sure, since r²SCAN misplaces such a shell. Much of the conduction-band bottom lies on La, whose 4f levels r²SCAN misplaces, so the defect's levels are less sure than usual.", "These further numbers aren't settled. A state at a charge of +1 isn't counted, since this method can't put a further, loosely held electron on the same footing as the trapped first one. If it is counted, then by r²SCAN's own states, at +3, +2 and +1, without the trapped one, (+2/+1) lies 0.54 eV inside the conduction band. A carrier in a wide orbital is counted from its band edge there, and moves with it from r²SCAN to HSE06. The energy of so spread an electron depends on the cell. At its one k-point, the perfect crystal's lowest empty level lies 0.42 eV above the conduction-band bottom.", "At a charge of +2 the electron settles on La, whose empty 4f levels r²SCAN puts too low, so that charge's energy and levels aren't settled. Whether a charge more negative than +2 is stable isn't known, since that turns on an energy that this method can't give.", "These numbers aren't settled, and are only for information. With the Fermi level at the valence-band top, the formation energy came out at 3.19 eV at a charge of +2, 5.77 eV or less at +1 and 8.39 eV or less at 0. A bound isn't a run's energy, but that of the next charge with a weakly bound carrier added. A localised carrier's energy is from an orbital of the distorted cell without it, and moves with its band edge from r²SCAN to HSE06. Counted from the valence-band top, the runs put the level (+3/+2) at 2.34 eV.", "Since r²SCAN puts La's 4f levels too low, the charge of +2 may not be stable at all."]}, "run_times": {"this_property": ["Our DFT code, r²SCAN single point (24 atoms, 30 k-points): 16 s on 4 vCPUs (AMD EPYC).", "Our DFT code, HSE06 single point with band energies (24 atoms, 30 k-points, bands at 3 k-points): 4.5 min on 16 vCPUs (AMD EPYC).", "Our DFT code, r²SCAN single point with band energies (24 atoms, 75 k-points, bands at 4 k-points): 12 s on 16 vCPUs (AMD EPYC).", "Our DFT code, r²SCAN DFPT Γ-point phonons, permittivity and Born charges with their ground state (24 atoms, 48 k-points, further k-points of its own for the field's response): 1.7 min on 16 vCPUs (AMD EPYC).", "pydefect, finite-size charge corrections, 16 runs: 2 to 5 s each on 4 vCPUs, summing to 50 s.", "Our DFT code, r²SCAN single point, 5 runs (1 k-point): from 56 s (73 atoms, charged cell) to 2.3 min (73 atoms, spin-polarised, charged cell) on 4 vCPUs (Intel Xeon), summing to 6.9 min.", "Our DFT code, r²SCAN single point with band energies (24 atoms, 75 k-points, bands at 13 k-points): 76 s on 4 vCPUs (Intel Xeon).", "Its runs, timed or not, include those on the perfect crystal, and any on an element, but not those behind its hull of competing phases."]}}